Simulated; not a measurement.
{"formula": "Ba2Rh2SnSi", "space_group": "P4mm", "property": "electric field gradients and quadrupole couplings", "method": {"name": "r²SCAN+rVV10", "program": "dft", "known_error": "In our tests on 74 crystals, none a known magnet or with a U, 83 quadrupole couplings lay typically 10% from the measured ones, but small ones can be far off, and in four salts with nearly degenerate d orbitals Fe's Mössbauer splittings were mostly 1.6 to 3 times too large."}, "notes": ["The gradients are for atoms at rest. Vzz is the tensor's principal value of largest size. A coupling is the size of eQVzz/h, for the isotope's tabulated quadrupole moment Q (Stone, IAEA, INDC(NDS)-0833, 2021). A site's number counts its element's sites in the structure's order.", "Spin–orbit coupling is left out, which can move the gradients at and beside Sn. In our tests it moved some heavy elements' by next to nothing, and Bi's in Bi₂Se₃ by over half.", "The gradients are those of the magnetic state, whose order, uneven filling of the orbitals or slight distortion can give a site a gradient or an asymmetry that the structure's symmetry forbids. Where it makes a site's atoms differ, the largest is given. An NQR line leaves out the hyperfine field of that order, which would split it.", "The remaining notes are on the crystal's structure and ground state.", "r²SCAN+rVV10 can give a metal moments that are too large, or that the real one lacks, and can choose the wrong order."], "caution": "Some of these results are doubtful; see the notes after them.", "values": {"sites": {"Ba1": {"Vzz_1e21_V_per_m2": -6.48, "asymmetry": 0.0, "Vzz_axis": "along c", "isotope": "137Ba", "quadrupole_coupling_size_MHz": 37.0, "highest_NQR_line_MHz": 18.5}, "Ba2": {"Vzz_1e21_V_per_m2": -6.05, "asymmetry": 0.0, "Vzz_axis": "along c", "isotope": "137Ba", "quadrupole_coupling_size_MHz": 34.5, "highest_NQR_line_MHz": 17.3}, "Rh": {"Vzz_1e21_V_per_m2": -0.77, "asymmetry": 0.73}, "Sn": {"Vzz_1e21_V_per_m2": -5.24, "asymmetry": 0.0}, "Si": {"Vzz_1e21_V_per_m2": 1.5, "asymmetry": 0.0}}}, "structure": {"cell": {"a": 4.241, "c": 9.832}, "sites": [["Ba", "1a", 0, 0, 0], ["Ba", "1b", 0.5, 0.5, 0.4], ["Rh", "2c", 0.5, 0, 0.7249], ["Sn", "1a", 0, 0, 0.5678], ["Si", "1b", 0.5, 0.5, 0.8297]], "relaxed_in": "r²SCAN+rVV10", "starting_structure": "a calculated one from the Open Quantum Materials Database"}, "ground_state": {"method": "r²SCAN+rVV10", "program": "dft", "energy_above_hull_meV_per_atom": 78, "magnetic_order": "ferromagnetic", "kind_of_order_is_decided_in_this_method": false}, "notes_on_the_results": {"notes": ["At Rh, Sn and Si, a coarser mesh of k-points may change the gradient by up to a quarter, or by 0.04 × 10²¹ V/m² where it is small.", "The remaining notes are on the crystal's structure and ground state.", "The magnetic order is undecided, since a rougher run with opposed spins, which are slight within the atomic spheres, ended near or below parallel spins and wasn't followed up."]}, "run_times": {"this_property": ["r²SCAN+rVV10 single point with electric field gradients, 2 runs (6 atoms, spin-polarised): 29 s (1,024 k-points) and 75 s (2,250 k-points) on 16 vCPUs (AMD EPYC)."]}}